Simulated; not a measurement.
{"formula": "Ba2Sr6PdAu", "space_group": "Fm-3m", "property": "orbital make-up of the electronic states", "method": {"name": "r²SCAN, with Löwdin's projections of the states", "program": "our DFT code", "known_error": "In our tests on 61 crystals, our DFT code and VASP agreed within 0.05 eV on a centre and 1 point on a share nine times in ten, but another choice of orbitals often changes a share by 10 to 60% of itself, and typically moves a centre by 0.1 eV, or by 0.3 for an early metal's d and 0.7 for a metal's p."}, "notes": ["Our DFT code projects the states on free atoms' orbitals, made orthogonal by Löwdin's method, and our own script averages over energy, so counts and shares are approximate.", "A shell's centre is the mean energy of the middle 80% of its filled states, over all its element's atoms, and its marks are the means around their 10% and 90% points. Its count includes its share of the bonds, so a formally empty shell has one too.", "Energies are from the Fermi level, and states are counted down to −12 eV, or −17 for Ba 5p. A shell may have gaps between its marks, so its centre is a mean and needn't be a level. Weight in a distant band can pull a mark far out, and the centre too.", "Densities of states are of both spins, and are converged to about 5%, except beside narrow peaks and in dips. Those at the Fermi level are averaged over about 0.1 eV, so beside a steep edge they take in its tail.", "The rest of the states lies in shells that aren't named, such as most elements' outer s, or in no orbital, as between the atoms. Most metals' empty p shells aren't projected on, so their neighbours' counts and shares take in part of that weight.", "The empty d shells of Ba and Sr are projected on for the shares, and not for the counts.", "The d shells of Ba and Sr are wide enough to take in part of the neighbours' states, so their weight at the Fermi level can be too high.", "These states are calculated without spin–orbit coupling, which would split Au 5d and Ba 5p."], "structure": {"cell": {"a": 12.409}, "sites": [["Ba", "8c", 0.25, 0.25, 0.25], ["Sr", "24e", 0.2469, 0, 0], ["Pd", "4a", 0, 0, 0], ["Au", "4b", 0.5, 0.5, 0.5]], "relaxed_in": "r²SCAN", "starting_structure": "a calculated one from the Alexandria database"}, "values": {"filled_shells": {"Ba 5p": {"electrons_per_atom": 6.0, "centre_eV": -14.9, "lower_mark_eV": -14.9, "upper_mark_eV": -14.9}, "Pd 4d": {"electrons_per_atom": 9.8, "centre_eV": -2.9, "lower_mark_eV": -2.9, "upper_mark_eV": -2.8}, "Au 5d": {"electrons_per_atom": 9.9, "centre_eV": -4.84, "lower_mark_eV": -4.9, "upper_mark_eV": -4.8}}, "states_at_the_fermi_level_per_eV_per_atom": 0.66, "mean_states_per_eV_per_atom_in_ranges_from_the_fermi_level": {"−1.5 to 0 eV": 0.69, "−0.3 to 0 eV": 0.76, "0 to 0.3 eV": 0.76, "0 to 1.5 eV": 1.36}, "shares_at_the_fermi_level_percent": {"Sr 4d": 46, "Ba 5d": 34, "Pd 4d": 1, "the rest": 19}, "states_at_the_fermi_level_per_eV_per_atom_of_its_element": {"Ba 5d": 1.1, "Sr 4d": 0.51, "Pd 4d": 0.045, "Au 5d": 0.023}}, "ground_state": {"method": "r²SCAN", "program": "our DFT code", "energy_above_hull_meV_per_atom": 13, "magnetic_order": "none"}, "notes_on_the_results": {"notes": ["Within 1.5 eV of the Fermi level the density of states, per eV and atom and averaged over about 0.1 eV, is highest (1.73) at +1.05 eV. Within 1.5 eV of the Fermi level it is lowest (0.44) at −1.15 eV."]}, "run_times": {"this_property": ["Our DFT code, r²SCAN single point with density of states, 2 runs (10 atoms, 5×5×5 k-mesh, 9×9×9 k-mesh for the density of states): 15 to 22 s each on 16 vCPUs (AMD EPYC).", "Of these, the runs added for the analysis of the shells (methods run: r²SCAN) used 4.0 vCPU-minutes.", "Of these, the runs added for the analysis of the Fermi level (methods run: r²SCAN) used 5.9 vCPU-minutes.", "A calculation may also rest on runs that weren't added for it."]}}